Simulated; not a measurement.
{"material": "amorphous Hf₂Si₂O₅N₂", "defect": "C in place of N", "method": "These results are calculated by density functional theory, in the hybrid HSE06 unless a key names another functional. The film is modelled by 6 periodic cells, with no surface, which were chosen from 12 for a low energy, a wide gap and few dangling bonds. First the learned potential PET-MAD-S 1.6 quenched them from the melt at about 70 K/ps, with springs to keep hot anions from pairing. r²SCAN then aged each by keeping whichever of over 100 local disturbances lowered it, and r²SCAN+rVV10 relaxed it to zero stress. Plain r²SCAN then relaxed its atoms once more. Each site is a random N atom of a cell. The film only relaxes about the defect, and isn't melted or annealed with it, so an impurity that was there during growth may be bonded otherwise. Our plane-wave PAW DFT code relaxed each charge at fixed volume and spin, first in r²SCAN (500 eV) from distorted starts and from the neighbouring charges' structures, and then in HSE06 (450 eV) from the best of those, at Γ. Spin–orbit coupling and zero-point motion are left out. Charged cells have Kumagai and Oba's correction, and vertical levels that of Gake et al., both in our own code, with the film's dielectric constants from perturbation theory in r²SCAN, at Γ in one to three of its cells.", "known_error": "In our tests, mostly on vacancies, H and main-group guests in oxides and nitrides, a site's thermodynamic level in HSE06 moved by 0.05 eV in VASP at the same structures (root mean square), by 0.2 in a cell four times as large, and by 0.2 with 60% more starts, which moved a mean of six sites by 0.1. Most hardly moved, and a few by 1 eV or more. Those starts moved HSE06's vertical levels by 0.4 eV, and formation energies in both HSE06 and r²SCAN by 0.2, apart from two sites in Si₃N₄. Where we compared them, HSE06's gaps of such cells lay from about 1.5 eV under measured ones (SiO₂ and AlN) to about 1 over (Nb₂O₅), so whether a level near an edge is in a real film's gap isn't settled.", "check_against_measurements": "We found no measured level of an identified defect in an amorphous nitride. In HSE06, eleven vertical levels in amorphous oxides were 0.9 eV from measured absorption, photoemission and detrapping energies (root mean square), which misses our bar of 0.6, though an absorption also has the attraction that these leave out. The error in a change was 1.2 eV, against 2.1 for predicting none. HSE06's thermodynamic levels in two silicate glasses failed against redox potentials in melts: under 80% of pairs were in order, and changes were worse than predicting none. A melt compensates each charge and these cells don't, and the errors follow the defect's charge, by about 1 eV for each unit.", "definitions": "A level is the Fermi level at which two relaxed charges are equal in energy, whatever barrier lies between them. A vertical level keeps the atoms of its first charge, and has no attraction between electron and hole. Each method's edges are its own highest filled and lowest empty levels of the same cell with nothing added. They can be tail states, and they and the film's own traps can lie on the miscoordinated atoms that a fast quench leaves. U is the level at which a charge gains an electron less that at which it loses one. It is given only at sites where every carrier is on or beside the defect, so its mean needn't be the difference of the mean levels. A carrier counts as spread if under about half of it lies in a sphere of 15 atoms' volume. So small a cell can't hold a shallow, hydrogen-like state. A state with no unpaired electron is spin-restricted. Each method has its own state of each charge, which is the lowest that it found, except that one with a spread carrier has to be 0.7 eV lower to count, and one with a carrier trapped elsewhere 0.5 eV. Charges that weren't tried can be lower, as the film itself can trap further carriers. A bond is any contact within 0.45 Å of the covalent radii's sum that no third atom bridges at over 80°. Formation energies have the Fermi level at the method's own valence edge, and exchange atoms with graphite and N₂ molecules. They leave out what the glass itself gained, where undoing the defect shows a gain. An atom's spin or share is that in its Voronoi cell.", "charges_tried": ["+2", "+1", "0", "−1"], "site": "1 of 6", "place_angstrom": [4.03, 9.88, 7.51], "bonds_of_the_N_that_was_there_in_r2scan": "Si at 1.68, Hf at 2.03, Hf at 2.14 Å", "the_host_cells_atoms_by_number_of_bonds_in_r2scan": {"Hf": {"5": 2, "6": 12, "7": 4, "8": 2}, "N": {"3": 13, "4": 7}, "O": {"2": 14, "3": 32, "4": 4}, "Si": {"4": 19, "5": 1}}, "structure_before_relaxing_made_from_the_r2scan_host": {"lattice_angstrom": [[10.863, -0.011, -0.057], [-0.015, 11.334, -0.1], [-0.055, -0.101, 10.907]], "positions_angstrom": {"Hf1": [5.56, 5.99, 1.09], "Hf2": [10.49, 3.2, 0.88], "Hf3": [9.52, 10.22, 4.13], "Hf4": [1.74, 9.05, 3.22], "Hf5": [0.62, 1.36, 3.34], "Hf6": [0.44, 8.53, 8.6], "Hf7": [5.23, 2.88, 7.37], "Hf8": [8.93, 10.75, 7.78], "Hf9": [5.59, 2.89, 0.11], "Hf10": [8.07, 7.49, 9.51], "Hf11": [2.62, 6.98, -0.05], "Hf12": [9.38, 11.02, 0.49], "Hf13": [0.85, 6.94, 5.87], "Hf14": [4.26, 0.03, 8.98], "Hf15": [10.67, 5.39, 9.51], "Hf16": [6.47, 11.1, 5.69], "Hf17": [3.27, 2.99, 2.27], "Hf18": [4.59, 8.29, 8.82], "Hf19": [2.56, 3.46, 9.36], "Hf20": [7.2, 9.18, 2.26], "N21": [7.0, 2.75, 9.11], "N22": [5.1, 4.14, 2.03], "N23": [2.23, 5.58, 9.17], "N24": [4.67, 9.85, 10.13], "N25": [9.68, 6.85, 2.06], "N26": [2.04, 5.26, 6.29], "N27": [10.22, 7.36, 10.27], "N28": [6.91, 11.38, 7.78], "N29": [9.02, 3.53, 5.25], "N30": [5.99, 0.71, 10.44], "N31": [1.25, 2.93, 7.61], "N32": [9.37, 4.76, 0.18], "N33": [6.93, 4.03, 6.92], "N34": [10.29, 5.86, 4.64], "N35": [5.71, 10.43, 1.79], "N36": [9.92, 0.91, 4.51], "N37": [3.99, 7.01, 7.16], "N38": [10.77, 8.49, 4.27], "N39": [1.44, 8.73, 6.78], "O40": [5.97, 8.06, 5.44], "O41": [4.52, 6.98, 10.51], "O42": [7.49, 5.12, 2.25], "O43": [2.63, 1.54, 3.88], "O44": [8.59, 0.45, 9.8], "O45": [7.48, 9.78, 0.13], "O46": [3.98, 4.35, 7.9], "O47": [4.36, 6.35, 4.48], "O48": [6.58, 3.48, 4.19], "O49": [6.21, 7.43, 2.85], "O50": [7.31, 10.29, 3.91], "O51": [8.21, 5.63, 8.79], "O52": [10.8, 1.52, 9.41], "O53": [7.52, 6.92, 0.5], "O54": [7.28, 5.79, 4.95], "O55": [7.12, 2.6, 1.53], "O56": [4.32, 2.18, 9.01], "O57": [5.87, 4.69, 10.51], "O58": [2.36, 0.46, 9.53], "O59": [0.76, 3.68, 10.27], "O60": [2.21, 8.35, 9.6], "O61": [2.5, 11.21, 5.72], "O62": [3.27, 2.7, 5.91], "O63": [0.99, 5.91, 0.66], "O64": [4.84, 1.06, 6.47], "O65": [6.5, 8.06, 8.6], "O66": [8.31, 7.91, 4.08], "O67": [3.19, 10.23, 2.58], "O68": [10.83, 6.69, 7.71], "O69": [9.93, 1.3, 1.49], "O70": [3.46, 3.32, 0.24], "O71": [1.38, 2.49, 1.76], "O72": [0.21, 10.65, 8.16], "O73": [9.12, 9.87, 2.11], "O74": [4.37, 1.33, 1.89], "O75": [9.16, 8.94, 8.51], "O76": [7.44, 1.4, 5.53], "O77": [3.6, 6.52, 1.88], "O78": [3.47, 8.83, 5.09], "O79": [0.75, 3.29, 4.92], "O80": [4.76, 11.59, 4.2], "O81": [8.56, 10.22, 5.97], "O82": [10.22, 3.71, 2.81], "O83": [2.68, 4.52, 3.42], "O84": [9.56, 3.7, 8.35], "O85": [0.22, 10.55, 10.66], "O86": [1.2, 8.28, 1.44], "O87": [1.98, 7.05, 3.89], "O88": [0.59, 10.74, 3.11], "O89": [9.6, 1.49, 7.09], "Si90": [9.81, 7.2, 3.74], "Si91": [3.15, 6.04, 3.4], "Si92": [1.84, 3.57, 6.14], "Si93": [4.4, 7.53, 5.61], "Si94": [0.8, 0.15, 9.53], "Si95": [2.78, 9.71, 6.39], "Si96": [9.0, 1.84, 5.51], "Si97": [4.45, 11.24, 2.57], "Si98": [10.89, 7.21, 0.93], "Si99": [6.84, 7.2, 4.36], "Si100": [6.62, 3.7, 2.58], "Si101": [10.59, 2.44, 8.05], "Si102": [8.58, 5.79, 1.21], "Si103": [3.05, 5.69, 7.61], "Si104": [5.96, 10.59, 0.13], "Si105": [7.14, 1.05, 9.25], "Si106": [7.87, 4.06, 8.36], "Si107": [10.3, 4.21, 4.35], "Si108": [3.53, 1.07, 5.26], "Si109": [7.45, 4.24, 5.35], "C110": [4.03, 9.88, 7.51]}}, "gap_in_hse06_ev": 4.63, "gap_in_r2scan_ev": 3.72, "levels": [{"charges": "+2/+1", "above_valence_edge_in_hse06_ev": 0.93, "below_conduction_edge_in_hse06_ev": 3.7, "above_valence_edge_in_r2scan_ev": 0.2}, {"charges": "+1/0", "above_valence_edge_in_hse06_ev": 1.1, "below_conduction_edge_in_hse06_ev": 3.54, "above_valence_edge_in_r2scan_ev": 0.56}, {"charges": "0/−1", "above_valence_edge_in_hse06_ev": 1.72, "below_conduction_edge_in_hse06_ev": 2.92, "above_valence_edge_in_r2scan_ev": 1.18}], "vertical_levels": [{"from_charge": "+2", "to_charge": "+1", "above_valence_edge_in_hse06_ev": 2.36, "below_conduction_edge_in_hse06_ev": 2.27}, {"from_charge": "+1", "to_charge": "0", "above_valence_edge_in_hse06_ev": 2.24, "below_conduction_edge_in_hse06_ev": 2.4}, {"from_charge": "0", "to_charge": "+1", "above_valence_edge_in_hse06_ev": 0.09, "below_conduction_edge_in_hse06_ev": 4.54}, {"from_charge": "0", "to_charge": "−1", "above_valence_edge_in_hse06_ev": 2.91, "below_conduction_edge_in_hse06_ev": 1.73}, {"from_charge": "−1", "to_charge": "0", "above_valence_edge_in_hse06_ev": 0.65, "below_conduction_edge_in_hse06_ev": 3.99}], "u_by_charge_in_hse06_ev": {"+1": 0.16, "0": 0.62}, "states_in_hse06": [{"charge": "+2", "unpaired_electrons": 1, "carriers": "on or beside the defect", "lowest_of_the_charges_tried_at_fermi_levels": "below 0.93 eV", "formation_energy_in_r2scan_ev": 3.68, "correction_included_in_hse06_ev": 0.55, "bonds_of_the_added_C": "O at 1.42, Si at 1.84, Hf at 2.19, Hf at 2.56 Å", "new_bonds_between_anions": ["O64–C110 at 1.42 Å"], "atoms_with_most_spin": [{"atom": "C110", "spin": 0.65}, {"atom": "O64", "spin": 0.14, "from_the_added_atom_angstrom": 1.4, "bonds": "C at 1.42, Hf at 2.27, Hf at 2.41 Å"}], "other_minima": [{"uncorrected_energy_over_this_in_hse06_ev": 0.59, "unpaired_electrons": 3, "carriers": "some trapped elsewhere in the film"}], "unpaired_electrons_tried_in_either_method": [1, 3], "starts": {"HSE06": 3, "r²SCAN": 16}, "largest_force_ev_per_angstrom": 0.023, "relaxed_positions_of_atoms_that_moved_over_0.15_angstrom": {"Hf5": [0.46, 1.38, 3.26], "Hf14": [4.21, 0.13, 9.18], "Hf16": [6.57, 10.97, 5.75], "O43": [2.47, 1.56, 3.81], "O58": [2.33, 0.54, 9.67], "O61": [2.23, 11.1, 5.5], "O62": [3.36, 2.42, 5.97], "O64": [4.47, 0.1, 6.93], "O76": [7.31, 1.42, 5.62], "O80": [4.67, 11.68, 4.32], "Si95": [2.59, 9.65, 6.24], "Si108": [3.26, 0.95, 5.11], "C110": [3.97, 10.2, 7.31]}}, {"charge": "+1", "unpaired_electrons": 2, "carriers": "on or beside the defect", "lowest_of_the_charges_tried_at_fermi_levels": "above 0.93 eV and below 1.10 eV", "formation_energy_in_r2scan_ev": 3.88, "correction_included_in_hse06_ev": 0.15, "bonds_of_the_added_C": "Si at 1.80, Hf at 2.20, Hf at 2.33 Å", "atoms_with_most_spin": [{"atom": "C110", "spin": 1.45}], "other_minima": [{"uncorrected_energy_over_this_in_hse06_ev": 0.01, "unpaired_electrons": 0}, {"uncorrected_energy_over_this_in_hse06_ev": 0.09, "unpaired_electrons": 0}], "unpaired_electrons_tried_in_either_method": [0, 2], "starts": {"HSE06": 3, "r²SCAN": 18}, "largest_force_ev_per_angstrom": 0.032, "relaxed_positions_of_atoms_that_moved_over_0.15_angstrom": {"Hf18": [4.65, 8.19, 8.94], "Si95": [2.61, 9.69, 6.25]}}, {"charge": "0", "unpaired_electrons": 1, "carriers": "on or beside the defect", "lowest_of_the_charges_tried_at_fermi_levels": "above 1.10 eV and below 1.72 eV", "formation_energy_in_r2scan_ev": 4.44, "bonds_of_the_added_C": "Si at 1.78, Hf at 2.11, Hf at 2.24 Å", "atoms_with_most_spin": [{"atom": "C110", "spin": 0.73}], "unpaired_electrons_tried_in_either_method": [1], "starts": {"HSE06": 2, "r²SCAN": 15}, "largest_force_ev_per_angstrom": 0.019, "relaxed_positions_of_atoms_that_moved_over_0.15_angstrom": {"Hf12": [9.26, 11.09, 0.56], "Hf14": [4.03, 0.03, 9.36], "N24": [4.61, 9.75, 10.31], "O58": [2.19, 0.58, 9.87], "O85": [0.06, 10.56, 10.73], "Si94": [0.68, 0.18, 9.66], "C110": [3.9, 10.01, 7.64]}}, {"charge": "−1", "unpaired_electrons": 0, "lowest_of_the_charges_tried_at_fermi_levels": "above 1.72 eV", "formation_energy_in_r2scan_ev": 5.62, "correction_included_in_hse06_ev": 0.13, "bonds_of_the_added_C": "Si at 1.78, Hf at 2.14, Hf at 2.21, Hf at 2.56 Å", "unpaired_electrons_tried_in_either_method": [0], "starts": {"HSE06": 1, "r²SCAN": 7}, "largest_force_ev_per_angstrom": 0.028, "relaxed_positions_of_atoms_that_moved_over_0.15_angstrom": {"Hf16": [6.3, 10.98, 5.85], "Hf18": [4.74, 8.28, 8.68], "O58": [2.41, 0.39, 9.41], "O65": [6.63, 8.0, 8.51], "O78": [3.38, 8.81, 4.96], "C110": [4.42, 9.9, 7.22]}}]}